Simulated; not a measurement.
{"material": "amorphous SiO₂/largely crystalline HfO₂ with an oxide layer of 50% Ac and 50% Sn", "family": "dipole layers between amorphous silica and largely crystalline hafnia", "design": {"dopant": "Ac", "codopant": "Sn", "share": 50}, "added_cations_1e14_per_cm2": {"Ac": 3.63, "Sn": 3.63}, "method": "Learned potentials made this structure. NEP89 quenched the two films, and PET-MAD relaxed them, and then, with every mass set to 25 u, melted the middle of the stack at 5000 K, held it at 3200 K for 4.5 ps, cooled it to 1400 K in 9 ps and then to 100 K, and relaxed it. r²SCAN at 500 eV (PAW, Γ point, dipole correction) then relaxed it for up to 12 steps, towards 0.12 eV/Å. Atoms tagged 0 stayed where the potentials put them, and those tagged 2 moved as one body. The undoped stacks' and crystalline oxides' values were calculated beforehand in the DFT code, with the same PAW files. A threshold shift is the vacuum step of a blank, which is the same stack with a layer of HfO₂, less this stack's.", "check_against_measurements": "This method missed its check: for six elements, differences between mean shifts were 0.32 V off, where 0.25 was allowed and predicting no change gives 0.44. That supports a large change's direction, and not its size. The other quantities are unchecked. No measured shift was compared for Ac. No measured shift was compared for Sn.", "limits": "There is no silicon channel, gate metal or fixed charge, and the layer was put at the interface by hand. The potentials have no explicit long-range electrostatics. PET-MAD's energies favour large dipoles more than r²SCAN's do, so it probably exaggerates differences between layers. The slab's free faces can set its gap. The melt's height is fixed by an assumed volume for each oxide, which the added thickness mostly repeats.", "note": "This is one small glass. Its step scatters from glass to glass by 0.6 to 1.2 V, depending on the layer, so only the mean of many is a prediction. A state's shares are as the DFT code divides it among the atoms, and another division would give other shares.", "zero_of_the_shifts": "The blank only adds HfO₂ to HfO₂, which should shift nothing, yet its vacuum step lies 0.26 ± 0.05 V from that of the stack with no layer, for an unknown cause. So the zero of these shifts is unsure by about that much, and those from the blank were mostly more negative than the measured ones.", "threshold_shift_of_all_cells_V": {"mean": -0.503, "standard_error": 0.077, "cells": 111, "mean_from_the_stack_with_no_layer": -0.244}, "r2SCAN": {"vacuum_step_hafnia_less_silica_eV": -1.56, "slab_gap_eV": 1.8, "highest_filled_state_shares": {"O": 0.95, "Si": 0.03, "Hf": 0.0, "Ac": 0.02, "Sn": 0.0}, "lowest_empty_state_shares": {"O": 0.54, "Si": 0.0, "Hf": 0.03, "Ac": 0.01, "Sn": 0.41}, "threshold_shift_V": 0.786, "largest_force_left_eV_per_angstrom": 0.105, "dopants": {"Ac": {"effective_coordination_number": 5.46, "oxygen_bond_angstrom": 2.521, "share_of_its_oxygens_on_Si": 0.67, "share_of_its_oxygens_on_Hf": 0.42}, "Sn": {"effective_coordination_number": 5.12, "oxygen_bond_angstrom": 2.038, "share_of_its_oxygens_on_Si": 0.22, "share_of_its_oxygens_on_Hf": 0.72}}, "Si_O_Si_bridges": 41, "oxygens_on_one_Si": 14, "O_O_bonds": 0}, "structure_from_the_learned_potentials": {"cell_angstrom": [10.5, 10.5, 30.0], "elements": "O O O O O O Si O O O O Si O Si O O O O O O Si Si O O O Si O O Si Si O O Si O O O Si Si O O O Si O Si O Si O O O O O Si Si Si O O Si Si O Si O Si O Si O O O Si O O O Si O O O Hf O O O Hf Hf Hf O O O Hf Hf O O O O O O O O O O O Hf O O Hf O Hf O Hf O O Hf Hf O O Hf O O Hf Hf Hf O O O O O Hf Hf Hf O O O O O O Hf O O O Hf Hf O O Hf Hf O O Ac Sn O O O Sn O O O O O O Sn O O Sn Ac Ac O O O Ac", "tags": "1000110101101101010001000110101111010011010010111001100011011011001000101211222212112122121222211111122121122121211221122221211112122112111222121111111111111111111111", "positions_angstrom": [[1.893, 7.916, 15.706], [0.661, 9.747, 8.379], [6.392, 0.08, 6.114], [7.056, 6.276, 8.004], [0.44, 3.123, 16.146], [6.499, 4.476, 9.862], [3.548, 4.322, 8.625], [9.524, 0.389, 11.774], [1.014, 5.761, 5.756], [2.146, 7.194, 9.518], [9.19, 0.586, 14.92], [2.032, 4.522, 6.055], [3.133, 7.359, 12.048], [6.023, 9.159, 10.04], [0.21, 8.219, 6.26], [8.785, 1.862, 9.598], [8.786, 9.761, 7.103], [3.96, 5.152, 9.955], [6.623, 9.384, 8.528], [3.448, 2.837, 9.273], [7.683, 5.137, 8.934], [3.079, 8.004, 10.555], [4.848, 4.446, 7.656], [6.923, 8.059, 6.178], [3.56, 4.6, 5.403], [0.619, 6.613, 9.659], [2.061, 3.509, 12.203], [0.083, 6.417, 8.167], [1.522, 10.298, 9.611], [8.781, 2.547, 8.128], [7.241, 8.228, 10.63], [0.262, 5.129, 13.009], [3.039, 0.614, 14.77], [2.004, 9.305, 10.832], [0.452, 0.403, 6.0], [10.074, 3.058, 11.449], [10.4, 6.648, 6.557], [6.131, 1.59, 6.681], [0.773, 5.183, 10.399], [8.9, 7.637, 12.51], [1.228, 3.154, 5.606], [0.665, 4.234, 11.725], [7.602, 1.926, 7.24], [0.953, 1.858, 6.567], [10.16, 7.754, 10.369], [5.069, 4.354, 6.049], [8.494, 5.931, 10.141], [4.564, 8.292, 9.997], [5.046, 3.362, 11.729], [2.431, 1.623, 7.176], [10.278, 2.245, 7.621], [9.87, 1.599, 10.802], [5.426, 9.207, 14.724], [3.51, 1.493, 8.368], [5.62, 2.829, 5.729], [5.017, 1.381, 7.834], [8.598, 7.37, 10.963], [5.261, 4.719, 10.915], [8.871, 6.285, 6.071], [4.418, 6.886, 12.954], [0.88, 1.149, 10.198], [7.275, 6.494, 6.412], [5.359, 5.949, 12.02], [8.36, 9.9, 15.695], [2.263, 4.556, 7.667], [8.531, 4.134, 7.996], [5.594, 10.484, 10.845], [10.399, 9.663, 6.933], [6.222, 5.468, 5.657], [3.064, 0.186, 9.178], [7.014, 9.434, 14.922], [7.186, 9.444, 6.993], [7.556, 1.338, 20.926], [4.108, 10.15, 24.585], [0.45, 0.827, 17.274], [9.421, 7.994, 20.483], [9.345, 2.504, 22.583], [7.605, 7.71, 24.539], [7.61, 10.153, 24.588], [5.856, 3.751, 24.167], [5.806, 2.622, 20.512], [7.607, 1.093, 23.062], [2.848, 2.248, 14.901], [6.049, 4.079, 18.706], [4.106, 2.457, 24.535], [0.515, 0.105, 19.294], [4.111, 6.338, 23.062], [9.358, 10.474, 22.774], [9.222, 6.613, 18.991], [4.105, 4.901, 24.593], [0.669, 9.108, 20.774], [2.351, 2.497, 22.582], [0.611, 4.897, 24.597], [9.353, 7.751, 22.582], [5.86, 10.474, 22.77], [5.964, 6.552, 19.035], [4.222, 5.239, 16.914], [7.726, 9.122, 20.745], [2.371, 2.709, 20.434], [0.778, 6.522, 20.597], [0.599, 3.822, 20.639], [5.86, 9.003, 24.16], [5.853, 2.501, 22.579], [4.278, 5.407, 19.005], [7.606, 4.902, 24.597], [9.304, 2.763, 20.524], [6.22, 9.217, 18.786], [0.601, 2.455, 24.538], [9.355, 3.752, 24.172], [5.883, 8.047, 20.45], [5.859, 5.222, 22.778], [4.152, 1.447, 20.921], [7.608, 6.341, 23.067], [4.04, 6.554, 20.855], [9.488, 9.273, 18.79], [2.361, 9.0, 24.16], [0.611, 6.335, 23.065], [7.642, 5.369, 19.413], [7.916, 0.234, 17.043], [2.367, 7.746, 22.575], [7.6, 2.459, 24.54], [4.115, 7.708, 24.533], [9.359, 5.225, 22.785], [2.408, 7.937, 20.351], [4.107, 1.088, 23.06], [0.428, 5.18, 19.022], [0.666, 6.179, 17.286], [7.624, 6.619, 20.985], [0.555, 1.346, 20.922], [0.616, 7.706, 24.532], [6.2, 1.438, 18.785], [2.359, 5.219, 22.775], [9.358, 9.004, 24.165], [9.239, 1.41, 18.99], [2.674, 0.204, 16.28], [0.609, 10.146, 24.591], [0.475, 8.094, 17.087], [2.062, 2.171, 17.045], [7.552, 3.895, 20.791], [2.356, 10.471, 22.771], [0.606, 1.087, 23.065], [2.357, 3.751, 24.168], [4.068, 9.077, 20.357], [5.86, 7.75, 22.575], [10.496, 9.262, 13.053], [9.379, 1.863, 16.567], [9.448, 8.692, 15.856], [4.202, 2.222, 17.209], [9.233, 4.086, 18.853], [3.547, 6.961, 16.266], [4.071, 3.882, 20.353], [4.794, 8.542, 16.095], [4.659, 0.165, 14.496], [2.246, 0.078, 13.489], [5.197, 8.225, 13.463], [1.686, 9.042, 18.486], [7.719, 10.497, 19.182], [2.28, 1.274, 18.954], [3.789, 6.178, 14.29], [6.048, 2.742, 17.231], [1.865, 4.449, 14.439], [4.164, 10.213, 18.192], [7.751, 3.045, 16.354], [3.114, 7.009, 18.467], [2.056, 3.858, 18.507], [3.909, 1.424, 11.727]]}, "structure_after_r2SCAN": {"cell_angstrom": [10.5, 10.5, 30.0], "elements": "O O O O O O Si O O O O Si O Si O O O O O O Si Si O O O Si O O Si Si O O Si O O O Si Si O O O Si O Si O Si O O O O O Si Si Si O O Si Si O Si O Si O Si O O O Si O O O Si O O O Hf O O O Hf Hf Hf O O O Hf Hf O O O O O O O O O O O Hf O O Hf O Hf O Hf O O Hf Hf O O Hf O O Hf Hf Hf O O O O O Hf Hf Hf O O O O O O Hf O O O Hf Hf O O Hf Hf O O Ac Sn O O O Sn O O O O O O Sn O O Sn Ac Ac O O O Ac", "tags": "1000110101101101010001000110101111010011010010111001100011011011001000101211222212112122121222211111122121122121211221122221211112122112111222121111111111111111111111", "positions_angstrom": [[2.067, 7.538, 15.64], [0.661, 9.747, 8.379], [6.392, 0.08, 6.114], [7.056, 6.276, 8.004], [0.724, 2.646, 16.079], [6.511, 4.413, 9.804], [3.548, 4.322, 8.625], [9.614, 0.278, 11.708], [1.014, 5.761, 5.756], [2.163, 7.131, 9.494], [9.536, -0.036, 14.785], [2.032, 4.522, 6.055], [3.178, 7.29, 11.992], [6.043, 9.113, 10.034], [0.21, 8.219, 6.26], [8.803, 1.837, 9.589], [8.786, 9.761, 7.103], [3.977, 5.136, 9.95], [6.623, 9.384, 8.528], [3.448, 2.837, 9.273], [7.683, 5.137, 8.934], [3.114, 7.952, 10.505], [4.848, 4.446, 7.656], [6.923, 8.059, 6.178], [3.56, 4.6, 5.403], [0.64, 6.546, 9.659], [2.081, 3.356, 12.14], [0.083, 6.417, 8.167], [1.532, 10.291, 9.599], [8.781, 2.547, 8.128], [7.264, 8.171, 10.601], [0.372, 5.026, 13.021], [3.418, 0.286, 14.695], [2.028, 9.255, 10.782], [0.452, 0.403, 6.0], [10.072, 2.998, 11.463], [10.4, 6.648, 6.557], [6.131, 1.59, 6.681], [0.796, 5.11, 10.386], [8.911, 7.534, 12.522], [1.228, 3.154, 5.606], [0.705, 4.142, 11.714], [7.602, 1.926, 7.24], [0.953, 1.858, 6.567], [10.197, 7.676, 10.413], [5.069, 4.354, 6.049], [8.501, 5.888, 10.145], [4.587, 8.238, 9.933], [5.085, 3.307, 11.701], [2.431, 1.623, 7.176], [10.278, 2.245, 7.621], [9.891, 1.542, 10.789], [5.677, 8.875, 14.667], [3.51, 1.493, 8.368], [5.62, 2.829, 5.729], [5.017, 1.381, 7.834], [8.597, 7.309, 10.98], [5.291, 4.637, 10.867], [8.871, 6.285, 6.071], [4.467, 6.745, 12.857], [0.92, 1.159, 10.167], [7.275, 6.494, 6.412], [5.449, 5.884, 11.918], [8.653, 9.32, 15.582], [2.263, 4.556, 7.667], [8.531, 4.134, 7.996], [5.602, 10.41, 10.852], [10.399, 9.663, 6.933], [6.222, 5.468, 5.657], [3.064, 0.186, 9.178], [7.268, 8.951, 14.859], [7.186, 9.444, 6.993], [7.956, 0.753, 20.742], [4.531, 9.547, 24.373], [0.8, 0.302, 17.106], [9.823, 7.421, 20.286], [9.768, 1.9, 22.372], [8.028, 7.107, 24.328], [8.033, 9.55, 24.376], [6.279, 3.148, 23.956], [6.209, 2.075, 20.3], [8.03, 0.49, 22.851], [3.153, 1.921, 14.85], [6.466, 3.56, 18.403], [4.529, 1.854, 24.323], [0.91, -0.44, 19.114], [4.534, 5.734, 22.85], [9.78, 9.87, 22.562], [9.666, 6.106, 18.686], [4.528, 4.298, 24.381], [1.041, 8.55, 20.619], [2.774, 1.894, 22.371], [1.034, 4.294, 24.386], [9.776, 7.148, 22.37], [6.282, 9.871, 22.559], [6.366, 5.988, 18.829], [4.467, 4.846, 16.675], [8.135, 8.53, 20.565], [2.802, 2.174, 20.25], [1.159, 5.952, 20.402], [1.015, 3.255, 20.437], [6.283, 8.399, 23.948], [6.276, 1.898, 22.368], [4.66, 4.838, 18.732], [8.029, 4.299, 24.385], [9.718, 2.211, 20.33], [6.603, 8.667, 18.632], [1.024, 1.852, 24.326], [9.778, 3.149, 23.96], [6.247, 7.459, 20.242], [6.282, 4.618, 22.566], [4.569, 0.867, 20.699], [8.03, 5.738, 22.856], [4.456, 5.968, 20.648], [9.879, 8.716, 18.601], [2.784, 8.396, 23.948], [1.034, 5.732, 22.853], [8.056, 4.812, 19.149], [8.295, -0.285, 16.918], [2.79, 7.143, 22.364], [8.023, 1.856, 24.328], [4.538, 7.105, 24.321], [9.782, 4.622, 22.573], [2.801, 7.386, 20.16], [4.53, 0.485, 22.848], [0.858, 4.617, 18.812], [1.125, 5.559, 17.034], [8.094, 6.007, 20.752], [0.968, 0.781, 20.75], [1.039, 7.102, 24.32], [6.627, 0.909, 18.6], [2.782, 4.616, 22.563], [9.781, 8.401, 23.953], [9.635, 0.836, 18.854], [3.024, -0.188, 16.179], [1.032, 9.543, 24.379], [0.657, 7.498, 17.022], [2.405, 1.711, 16.876], [7.94, 3.324, 20.53], [2.778, 9.868, 22.56], [1.029, 0.484, 22.853], [2.78, 3.148, 23.956], [4.456, 8.506, 20.22], [6.283, 7.147, 22.364], [10.713, 9.036, 12.86], [9.736, 1.29, 16.379], [9.65, 8.062, 15.799], [4.575, 1.764, 17.142], [9.666, 3.538, 18.664], [3.751, 6.61, 16.164], [4.524, 3.318, 20.136], [5.031, 8.155, 16.009], [5.048, -0.107, 14.553], [2.634, -0.21, 13.402], [5.307, 8.031, 13.363], [2.029, 8.473, 18.334], [8.104, 9.932, 19.028], [2.619, 0.779, 18.781], [3.876, 5.963, 14.162], [6.439, 2.154, 16.996], [1.947, 4.231, 14.45], [4.537, 9.766, 18.09], [8.127, 2.459, 16.129], [3.509, 6.507, 18.341], [2.531, 3.392, 18.364], [3.865, 1.391, 11.678]]}, "run_times": ["melt and quench of 2 cells with the learned potential PET-MAD, 64 runs (166 atoms): 2,729 to 7,114 s each on 4 vCPUs (AMD EPYC, Intel Xeon).", "r²SCAN relaxation, 127 runs (166 atoms): 375 to 3,554 s each on 16 vCPUs (AMD EPYC, Intel Xeon).", "HSE06 single point, 3 runs (166 atoms): 745 to 1,917 s each on 16 vCPUs (AMD EPYC, Intel Xeon)."]}